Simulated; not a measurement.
{"formula": "C6H6CdCl2N4", "space_group": "P2_1/c", "property": "spin–orbit splittings at the band edges", "method": {"name": "r²SCAN with spin–orbit coupling", "program": "dft", "known_error": "In our tests on 11 semiconductors with no atom heavier than tellurium, r²SCAN's split-off energies were typically 5% under the measured ones (in Carrier and Wei, arXiv:cond-mat/0403409), while its gaps are usually too narrow, and its spin splittings have had only one test against measurement (Sakano et al., arXiv:1205.3005)."}, "notes": ["The bands, and so the gap, were made self-consistent with spin–orbit coupling, with no atom moved.", "The crystal has an inversion, which with time reversal keeps every level twofold, so no band's spins are split.", "Coordinates of k are in the reciprocal axes of the conventional cell.", "The remaining notes are on the crystal's structure and ground state.", "The gap in r²SCAN+rVV10 is typically 20 to 30% too narrow, by our tests."], "values": {"r²SCAN_gap_without_the_coupling_eV": 3.46, "r²SCAN_gap_with_the_coupling_eV": 3.46, "valence_top_at": "near k = (0.5, 0, −0.42)", "conduction_bottom_at": "near k = (0.33, 0, 0.29)", "valence_spin_splitting_meV": 0, "valence_spin_splitting_coefficient_α_eV_Å": 0, "conduction_spin_splitting_meV": 0, "conduction_spin_splitting_coefficient_α_eV_Å": 0}, "structure": {"cell": {"a": 14.754, "b": 8.771, "c": 6.994, "beta": 97.07}, "sites": [["Cd", "4e", 0.2347, 0.1466, 0.0898], ["C", "4e", 0.0821, 0.6464, 0.4296], ["C", "4e", 0.0851, 0.6977, 0.9384], ["C", "4e", 0.2136, 0.7068, 0.5813], ["C", "4e", 0.3029, 0.6833, 0.6842], ["C", "4e", 0.4215, 0.5578, 0.8094], ["C", "4e", 0.4413, 0.7095, 0.8376], ["N", "4e", 0.1624, 0.5881, 0.5173], ["N", "4e", 0.1689, 0.6614, 0.0342], ["N", "4e", 0.3353, 0.5427, 0.7152], ["N", "4e", 0.3652, 0.7128, 0.258], ["H", "4e", 0.0274, 0.575, 0.3645], ["H", "4e", 0.0364, 0.6117, 0.8864], ["H", "4e", 0.1914, 0.5528, 0.0592], ["H", "4e", 0.3571, 0.5966, 0.257], ["H", "4e", 0.4631, 0.0405, 0.3508], ["H", "4e", 0.5011, 0.7327, 0.4063], ["Cl", "4e", 0.1301, 0.178, 0.373], ["Cl", "4e", 0.3345, 0.1417, 0.7807]], "relaxed_in": "r²SCAN+rVV10", "starting_structure": "a measured one from the Crystallography Open Database"}, "ground_state": {"method": "r²SCAN+rVV10", "program": "dft", "energy_above_hull_meV_per_atom": 156, "magnetic_order": "none"}, "notes_on_the_results": {"notes": ["Without the coupling, neither edge is a threefold level that lies clear of the other bands, so no split-off energy is given."]}, "run_times": {"this_property": ["r²SCAN single point, 2 runs (76 atoms): 9 s (12 k-points) and 19 s (48 k-points) on 16 vCPUs (AMD EPYC).", "r²SCAN single point with band energies, 3 runs (76 atoms, 12 k-points): from 16 s (bands at 20 k-points) to 24 s (bands at 56 k-points) on 16 vCPUs (AMD EPYC), summing to 61 s.", "r²SCAN+SOC single point with band energies (76 atoms, 12 k-points, with a search for the band edges over many further k-points): 51 s on 16 vCPUs (AMD EPYC).", "Together these used 37 vCPU-minutes."]}}